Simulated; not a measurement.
{"formula": "HfZrZn2In", "space_group": "Amm2", "property": "optical response and colour of a metal", "method": {"name": "r²SCAN", "program": "dft", "known_error": "In our tests on 21 metals, its reflectance near 633 nm missed the measured one by 4 percentage points in the median, but by 19 to 28 in copper, TiN and AuAl₂, and in an earlier test by 38 in VN."}, "notes": ["The spectrum is that of independent particles, without local fields or spin–orbit coupling. The free electrons' damping isn't calculated, but taken as 0.1 eV. The transitions between bands are smeared by 0.1 eV, and their lifetimes, which would smooth peaks and dips, are left out.", "A reflectance is a flat surface's at normal incidence, and the colour is that of its mirror reflection in daylight. They and ε are means over polarisations. The film is free-standing and has that mean ε, and the sunlight is AM1.5G. The sphere is far smaller than the wavelength, and a value for a range is a mean over photon energy.", "The lowest plasmon is taken as the first energy at which ε₁ rises through zero with an ε₂ under 2, or under 5 if that zero is sharp. The strongest peak of energy loss can lie far higher. Over 8 eV ε₁ often grazes zero, so the plasmon can be many eV wide, and another zero could have counted. Its energy hasn't been tested against measurement."], "structure": {"cell": {"a": 3.201, "b": 4.282, "c": 13.568}, "sites": [["Hf", "2a", 0, 0, 0], ["Zr", "2a", 0, 0, 0.2456], ["Zn", "2b", 0.5, 0, 0.4218], ["Zn", "2b", 0.5, 0, 0.8266], ["In", "2b", 0.5, 0, 0.6227]], "relaxed_in": "r²SCAN", "starting_structure": "a calculated one from the Open Quantum Materials Database"}, "values": {"unscreened_plasma_energy_of_free_electrons_eV": 3.5, "least_unscreened_plasma_energy_over_polarisations_eV": 3.17, "polarisation_of_plasmon_and_onset": "along a", "lowest_plasmon_eV": 14.51, "interband_onset_eV": null, "reflectance_percent": {"450 nm": 51, "550 nm": 51, "633 nm": 52, "650 nm": 52}, "permittivity_at_633_nm": {"ε1": 3.6, "ε2": 21}, "interband_ε2": {"0.5 eV": 30, "0.75 eV": 29, "1 eV": 29, "1.25 eV": 28, "1.5 eV": 25, "2 eV": 21, "3 eV": 14, "5 eV": 10}, "colour_CIELAB": {"L*": 77, "a*": 1, "b*": 1, "C*": 1}, "sunlight_absorbed_by_an_opaque_piece_percent": 46, "daylight_through_a_10_nm_film_percent": 23, "width_of_hyperbolic_range_eV": 0.0, "absorption_of_a_small_sphere_in_water_um2_per_um3": {"400 to 700 nm": 14, "700 to 1350 nm": 5.0}, "mean_interband_ε2_from_800_to_2500_nm": 28}, "ground_state": {"method": "r²SCAN", "program": "dft", "energy_above_hull_meV_per_atom": 0, "magnetic_order": "none"}, "notes_on_the_results": {"notes": ["The free electrons' plasma energy is 3.50 eV (4.0 along a, 3.3 along b and 3.2 along c). The plasmon is given for light polarised along a, where the crystal conducts best. That polarisation's ε₁ first rises through zero at 0.74 eV, but with an ε₂ of 37 that is too damped to count as a plasmon. The lowest zero that is sharp, or has little loss, is the plasmon at 14.51 eV.", "For light polarised along a, the ε₂ of the transitions between bands is already over 1 at 0.3 eV, the lowest energy that is looked at, so no onset is given. A clear window, in which it stays under 1 just above the plasmon, is looked for only where the plasmon lies under 5 eV.", "At 633 nm, depending on the polarisation, it reflects 56% along a, 47% along b and 52% along c, a contrast of 9 points.", "The absorption of a small sphere of it in water has no strong, clear peak between 0.5 and 5 eV, but rises to 49 μm² per μm³ by 5 eV. The sphere's plasmon needs ε₁ near −3.5 and a small ε₂.", "From 2.08 eV to 2.91 eV, ε₁ is negative for one polarisation and positive for another, and that is the widest of several such stretches. But to count as hyperbolic it has to be larger in size than ε₂ in both, and no such range is 0.05 eV wide. Within that stretch it comes nearest at 2.40 eV, where ε is −2.5 + 18i along a, 5.7 + 17i along b and 2.9 + 18i along c."]}, "run_times": {"this_property": ["r²SCAN single point with independent-particle optics (5 atoms, 640 k-points, 160-point k-mesh for the optics, 76 bands, k·p interpolation between the k-points): 63 s on 4 vCPUs (AMD EPYC)."]}}